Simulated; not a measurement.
{"formula": "SrMn2As2", "space_group": "P-3m1", "property": "the elastic constants, and the bulk, shear and Young's moduli, in a hybrid", "method": {"name": "small strains in a hybrid, starting from the crystal as relaxed in r²SCAN0", "program": "dft", "run_in": "r²SCAN0", "as_run": ["The DFT code strained the relaxed crystal in r²SCAN0. Its stresses aren't corrected for its coarse k-mesh, since we make no such correction for a magnetic insulator."], "in_general": "The crystal is strained slightly along each independent direction, in the hybrid that relaxed it and its own magnetic order. Each cell's atoms are relaxed on a coarse k-mesh, and r²SCAN's change of stress on a fine one corrects for that, except in a magnetic or correlated insulator, or where a strain nearly closes r²SCAN's gap. The moduli are Hill's means at 0 K. The DFT code relaxes the crystal and each strained cell's atoms, and gives the stresses. Our own scripts combine them and fit the constants."}, "notes": ["The DFT code strained the relaxed crystal in r²SCAN0. Its stresses aren't corrected for its coarse k-mesh, since we make no such correction for a magnetic insulator."], "structure": {"cell": {"a": 4.352, "c": 7.326}, "sites": [["Sr", "1a", 0, 0, 0], ["Mn", "2d", "1/3", "2/3", 0.378], ["As", "2d", "1/3", "2/3", 0.734]], "relaxed_in": "r²SCAN0", "starting_structure": "a calculated one from the Materials Project"}, "values": {"bulk_modulus_in_GPa": 57, "shear_modulus_in_GPa": 41, "Young's_modulus_in_GPa": 99}, "notes_on_the_results": {"notes": ["Elastic constants in GPa (atoms relaxed under strains of about 1%, x along a and y in the plane of a and b): C₁₁ = 112, C₁₂ = 34.4, C₁₃ = 27.8, C₃₃ = 106, C₄₄ = 43.8, C₁₄ = 6.4.", "A polycrystal, by Hill's mean: bulk modulus 56.6 GPa, shear modulus 40.8 GPa, Young's modulus 98.6 GPa, Poisson's ratio 0.21."]}, "run_times": {"this_calculation": ["r²SCAN0 relaxation in a fixed cell for the elastic constants, 5 runs (5 atoms, 75 k-points, spin-polarised): from 19 s (2 steps) to 87 s (4 steps) on 16 vCPUs, summing to 3.9 min."]}}